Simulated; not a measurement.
{"formula": "Ca2CoWO6", "space_group": "P2_1/c", "property": "infrared spectrum", "method": {"name": "r²SCAN+U (U = 2.3 eV on Co and 3 eV on W), from the harmonic vibrations at Γ and the Born charges, with those charges from Berry phases, and with the electronic permittivity in HSE06", "program": "dft", "known_error": "In our tests of r²SCAN on 200 measured infrared and Raman lines of 41 crystals, half of the frequencies were within 1.6% and nine in ten within 7%, soft ones worst, but no intensity was compared with a measurement; none of those tests was on a magnet."}, "notes": ["In our tests HSE06's electronic permittivity was 5% below the measured one in MnO, and 7 to 25% below PBEsol+U's in four oxides.", "By symmetry, the optical modes are 12Ag + 12Bg, seen in Raman spectra alone; and 17Au + 16Bu, seen in infrared spectra alone.", "The lines are at their harmonic, transverse frequencies. Stability away from Γ wasn't calculated. Intensities are areas, averaged over directions and for a mole of the formula as it's written. A relative one has the largest as 100, and is null where symmetry forbids the line. Brackets give the direction of the field that is absorbed. Only the main shares of the kinetic energy are given. A line with no motion named may still stretch bonds.", "The values leave out spin–orbit coupling.", "The remaining notes are on the crystal's structure and ground state.", "In our tests on oxides, the gap in r²SCAN with a U missed measured ones by 0.5 eV on average, and was about as often too wide as too narrow.", "r²SCAN+U can choose the wrong magnetic order, or give one to a crystal that really has none."], "caution": "Some of these results are doubtful; see the notes after them.", "structure": {"cell": {"a": 5.405, "b": 5.592, "c": 9.391, "beta": 124.8}, "sites": [["Ca", "4e", 0.2335, 0.0557, 0.7474], ["Co", "2a", 0, 0, 0], ["W", "2d", 0.5, 0, 0.5], ["O", "4e", 0.1678, 0.1923, 0.455], ["O", "4e", 0.2596, 0.7173, 0.4468], ["O", "4e", 0.3554, 0.0319, 0.2608]], "relaxed_in": "r²SCAN+U (U = 2.3 eV on Co and 3 eV on W)", "starting_structure": "a measured one from the Crystallography Open Database"}, "values": {"infrared_active_lines": 33, "strongest_line_cm-1": 581, "its_intensity_km_per_mol": 1225, "total_intensity_km_per_mol": 10626, "highest_polar_longitudinal_frequency_cm-1": 764, "lines": [{"frequency_cm-1": 86, "symmetry": "Au (∥ b)", "relative_intensity": 0, "raman_active": false, "kinetic_energy": "W 61%, Ca 18%, O 16%"}, {"frequency_cm-1": 102, "symmetry": "Bu (⊥ b)", "relative_intensity": 0, "raman_active": false, "kinetic_energy": "W 70%"}, {"frequency_cm-1": 136, "symmetry": "Au (∥ b)", "relative_intensity": 1, "raman_active": false, "kinetic_energy": "W 55%, Co 27%"}, {"frequency_cm-1": 143, "symmetry": "Au (∥ b)", "relative_intensity": 0, "raman_active": false, "kinetic_energy": "Ca 65%, W 16%"}, {"frequency_cm-1": 152, "symmetry": "Bu (⊥ b)", "relative_intensity": 5, "raman_active": false, "kinetic_energy": "Co 52%, Ca 34%"}, {"frequency_cm-1": 156, "symmetry": "Ag", "relative_intensity": null, "raman_active": true, "kinetic_energy": "O 76%, Ca 24%"}, {"frequency_cm-1": 166, "symmetry": "Bg", "relative_intensity": null, "raman_active": true, "kinetic_energy": "Ca 60%, O 40%"}, {"frequency_cm-1": 169, "symmetry": "Au (∥ b)", "relative_intensity": 4, "raman_active": false, "kinetic_energy": "Co 47%, Ca 38%"}, {"frequency_cm-1": 172, "symmetry": "Bu (⊥ b)", "relative_intensity": 23, "raman_active": false, "kinetic_energy": "Ca 61%, O 21%"}, {"frequency_cm-1": 175, "symmetry": "Ag", "relative_intensity": null, "raman_active": true, "kinetic_energy": "Ca 82%, O 18%"}, {"frequency_cm-1": 185, "symmetry": "Ag", "relative_intensity": null, "raman_active": true, "kinetic_energy": "Ca 84%, O 16%"}, {"frequency_cm-1": 195, "symmetry": "Au (∥ b)", "relative_intensity": 16, "raman_active": false, "kinetic_energy": "Co 63%, O 17%"}, {"frequency_cm-1": 201, "symmetry": "Bg", "relative_intensity": null, "raman_active": true, "kinetic_energy": "O 60%, Ca 40%"}, {"frequency_cm-1": 201, "symmetry": "Bu (⊥ b)", "relative_intensity": 11, "raman_active": false, "kinetic_energy": "Ca 62%"}, {"frequency_cm-1": 216, "symmetry": "Bg", "relative_intensity": null, "raman_active": true, "kinetic_energy": "O 87%"}, {"frequency_cm-1": 216, "symmetry": "Au (∥ b)", "relative_intensity": 2, "raman_active": false, "kinetic_energy": "Ca 54%, Co 31%"}, {"frequency_cm-1": 218, "symmetry": "Bg", "relative_intensity": null, "raman_active": true, "kinetic_energy": "Ca 69%, O 31%"}, {"frequency_cm-1": 221, "symmetry": "Bu (⊥ b)", "relative_intensity": 40, "raman_active": false, "kinetic_energy": "Co 66%, O 17%"}, {"frequency_cm-1": 230, "symmetry": "Bu (⊥ b)", "relative_intensity": 33, "raman_active": false, "kinetic_energy": "Co 63%, W 15%"}, {"frequency_cm-1": 234, "symmetry": "Au (∥ b)", "relative_intensity": 0, "raman_active": false, "kinetic_energy": "Co 47%, O 37%"}, {"frequency_cm-1": 245, "symmetry": "Au (∥ b)", "relative_intensity": 32, "raman_active": false, "kinetic_energy": "O 40%, Co 28%, Ca 22%"}, {"frequency_cm-1": 247, "symmetry": "Bu (⊥ b)", "relative_intensity": 21, "raman_active": false, "kinetic_energy": "O 36%, Co 35%, Ca 22%"}, {"frequency_cm-1": 257, "symmetry": "Ag", "relative_intensity": null, "raman_active": true, "kinetic_energy": "Ca 73%, O 27%"}, {"frequency_cm-1": 257, "symmetry": "Bg", "relative_intensity": null, "raman_active": true, "kinetic_energy": "Ca 78%, O 22%"}, {"frequency_cm-1": 262, "symmetry": "Ag", "relative_intensity": null, "raman_active": true, "kinetic_energy": "O 81%, Ca 19%"}, {"frequency_cm-1": 272, "symmetry": "Au (∥ b)", "relative_intensity": 4, "raman_active": false, "kinetic_energy": "O 73%, Ca 17%"}, {"frequency_cm-1": 288, "symmetry": "Bu (⊥ b)", "relative_intensity": 30, "raman_active": false, "kinetic_energy": "O 64%, W 26%"}, {"frequency_cm-1": 298, "symmetry": "Bg", "relative_intensity": null, "raman_active": true, "kinetic_energy": "O 66%, Ca 34%"}, {"frequency_cm-1": 299, "symmetry": "Au (∥ b)", "relative_intensity": 1, "raman_active": false, "kinetic_energy": "O 74%, Ca 16%"}, {"frequency_cm-1": 311, "symmetry": "Bu (⊥ b)", "relative_intensity": 6, "raman_active": false, "kinetic_energy": "O 78%"}, {"frequency_cm-1": 315, "symmetry": "Ag", "relative_intensity": null, "raman_active": true, "kinetic_energy": "O 85%"}, {"frequency_cm-1": 317, "symmetry": "Au (∥ b)", "relative_intensity": 89, "raman_active": false, "kinetic_energy": "O 65%, W 23%"}, {"frequency_cm-1": 325, "symmetry": "Bu (⊥ b)", "relative_intensity": 65, "raman_active": false, "kinetic_energy": "O 52%, W 27%"}, {"frequency_cm-1": 333, "symmetry": "Au (∥ b)", "relative_intensity": 26, "raman_active": false, "kinetic_energy": "O 71%, Ca 17%"}, {"frequency_cm-1": 350, "symmetry": "Bu (⊥ b)", "relative_intensity": 46, "raman_active": false, "kinetic_energy": "O 80%"}, {"frequency_cm-1": 359, "symmetry": "Bu (⊥ b)", "relative_intensity": 91, "raman_active": false, "kinetic_energy": "O 81%"}, {"frequency_cm-1": 407, "symmetry": "Au (∥ b)", "relative_intensity": 17, "raman_active": false, "kinetic_energy": "O 79%"}, {"frequency_cm-1": 408, "symmetry": "Ag", "relative_intensity": null, "raman_active": true, "kinetic_energy": "O 98%"}, {"frequency_cm-1": 423, "symmetry": "Bg", "relative_intensity": null, "raman_active": true, "kinetic_energy": "O 97%"}, {"frequency_cm-1": 427, "symmetry": "Bu (⊥ b)", "relative_intensity": 3, "raman_active": false, "kinetic_energy": "O 84%"}, {"frequency_cm-1": 456, "symmetry": "Ag", "relative_intensity": null, "raman_active": true, "kinetic_energy": "O 100%"}, {"frequency_cm-1": 461, "symmetry": "Au (∥ b)", "relative_intensity": 2, "raman_active": false, "kinetic_energy": "O 88%"}, {"frequency_cm-1": 469, "symmetry": "Ag", "relative_intensity": null, "raman_active": true, "kinetic_energy": "O 100%"}, {"frequency_cm-1": 471, "symmetry": "Bg", "relative_intensity": null, "raman_active": true, "kinetic_energy": "O 99%"}, {"frequency_cm-1": 486, "symmetry": "Bg", "relative_intensity": null, "raman_active": true, "kinetic_energy": "O 100%"}, {"frequency_cm-1": 573, "symmetry": "Ag", "relative_intensity": null, "raman_active": true, "kinetic_energy": "O 100%", "motion": "stretches W–O"}, {"frequency_cm-1": 576, "symmetry": "Bu (⊥ b)", "relative_intensity": 17, "raman_active": false, "kinetic_energy": "O 95%", "motion": "stretches W–O"}, {"frequency_cm-1": 581, "symmetry": "Au (∥ b)", "relative_intensity": 100, "raman_active": false, "kinetic_energy": "O 97%", "motion": "stretches W–O"}, {"frequency_cm-1": 584, "symmetry": "Ag", "relative_intensity": null, "raman_active": true, "kinetic_energy": "O 100%", "motion": "stretches W–O"}, {"frequency_cm-1": 587, "symmetry": "Bg", "relative_intensity": null, "raman_active": true, "kinetic_energy": "O 100%", "motion": "stretches W–O"}, {"frequency_cm-1": 595, "symmetry": "Bu (⊥ b)", "relative_intensity": 91, "raman_active": false, "kinetic_energy": "O 97%", "motion": "stretches W–O"}, {"frequency_cm-1": 598, "symmetry": "Au (∥ b)", "relative_intensity": 0, "raman_active": false, "kinetic_energy": "O 95%", "motion": "stretches W–O"}, {"frequency_cm-1": 602, "symmetry": "Bu (⊥ b)", "relative_intensity": 87, "raman_active": false, "kinetic_energy": "O 96%", "motion": "stretches W–O"}, {"frequency_cm-1": 614, "symmetry": "Au (∥ b)", "relative_intensity": 1, "raman_active": false, "kinetic_energy": "O 92%", "motion": "stretches W–O"}, {"frequency_cm-1": 727, "symmetry": "Bg", "relative_intensity": null, "raman_active": true, "kinetic_energy": "O 98%", "motion": "stretches W–O"}, {"frequency_cm-1": 807, "symmetry": "Bg", "relative_intensity": null, "raman_active": true, "kinetic_energy": "O 100%", "motion": "stretches W–O"}, {"frequency_cm-1": 820, "symmetry": "Ag", "relative_intensity": null, "raman_active": true, "kinetic_energy": "O 100%", "motion": "stretches W–O"}]}, "ground_state": {"method": "r²SCAN+U", "program": "dft", "energy_above_hull_meV_per_atom": 0, "magnetic_order": "antiferromagnetic"}, "notes_on_the_results": {"notes": ["The second strongest line, at 595 cm⁻¹, is 91% as strong as the strongest, so a small error could make them change places.", "The Born charges, as means over directions and each element's atoms, are 2.48 for Ca, 2.61 for Co, 7.55 for W and −2.52 for O."]}, "run_times": {"this_property": ["r²SCAN+U finite-difference Γ-point phonons with their ground state (40 atoms, 32 k-points, spin-polarised): 2.1 h on 16 vCPUs (AMD EPYC).", "r²SCAN+U single point with Berry-phase polarisation, 31 runs (40 atoms, 54 k-points, spin-polarised): 1.8 to 17 min each on 16 vCPUs, summing to 4.2 h.", "HSE06 single point (40 atoms, 12 k-points, spin-polarised): 16 min on 16 vCPUs (AMD EPYC).", "HSE06 DFPT permittivity and Born charges with their ground state (40 atoms, 12 k-points, spin-polarised): 35 min on 32 vCPUs (AMD EPYC).", "Together these used 125 vCPU-hours."]}}